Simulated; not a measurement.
{"formula": "AgOsCl5", "space_group": "C2/c", "property": "band gap", "method": {"name": "HSE06, without phonons or spin–orbit coupling", "program": "dft", "known_error": "In our one test on a magnet of a 4d or 5d metal HSE06's gap was about 2 eV wider than the measured one, and in 44 magnetic insulators of 3d metals it missed by 0.7 eV on average."}, "notes": ["Whether the gap is direct is judged in the zone of the magnetic cell, which is twice as large as the crystal's primitive cell and folds its bands.", "Spin–orbit coupling, which is left out, may change this gap.", "The remaining notes are on the crystal's structure and ground state.", "The magnetic orders were compared without spin–orbit coupling, which is strong on Os, and can change which is lowest.", "r²SCAN+rVV10 can choose the wrong magnetic order, or give one to a crystal that really has none."], "structure": {"cell": {"a": 11.695, "b": 6.713, "c": 8.843, "beta": 109.71}, "sites": [["Ag", "4e", 0, 0.4897, 0.25], ["Os", "4a", 0, 0, 0], ["Cl", "4e", 0, 0.873, 0.25], ["Cl", "8f", 0.1065, 0.2988, 0.4985], ["Cl", "8f", 0.1795, 0.1572, 0.1243]], "relaxed_in": "r²SCAN+rVV10", "starting_structure": "a calculated one from the Alexandria database"}, "values": {"band_gap_eV": 1.8, "gap_type": "direct", "least_direct_gap_eV": 1.8, "band_gap_with_spin_orbit_eV": null}, "ground_state": {"method": "r²SCAN+rVV10", "program": "dft", "energy_above_hull_meV_per_atom": 68, "band_gap_eV": 0.76, "band_gap_with_spin_orbit_eV": 0.71, "magnetic_order": "antiferromagnetic"}, "notes_on_the_results": {"notes": ["HSE06 with spin–orbit coupling isn't set up here for magnets. The change that the coupling makes in r²SCAN+rVV10 would leave a gap of 1.75 eV, but what it does to this partly filled shell there needn't hold in HSE06."]}, "run_times": {"this_property": ["HSE06 single point with band energies (28 atoms, 12 k-points, bands at 9 k-points, spin-polarised): 41 s on 32 vCPUs (AMD EPYC)."]}}